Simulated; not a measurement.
{"formula": "FrBaNbS4", "space_group": "P2_1/m", "property": "electric field gradients and quadrupole couplings", "method": {"name": "r²SCAN+rVV10", "program": "dft", "known_error": "In our tests on 74 crystals, 83 quadrupole couplings of various elements lay typically 10% from the measured ones, and within 25% four times in five, though small ones can be far off."}, "notes": ["The gradients are for atoms at rest. Vzz is the tensor's principal value of largest size. A coupling is the size of eQVzz/h, for the isotope's tabulated quadrupole moment Q (Stone, IAEA, INDC(NDS)-0833, 2021). A site's number counts its element's sites in the structure's order.", "We haven't compared a gradient at Fr with measurement, so the known error doesn't cover it.", "The values leave out spin–orbit coupling.", "The remaining notes are on the crystal's structure and ground state.", "Nearly all the compounds of Fr from which the hull is built are copies of like elements' compounds, so a missing competing phase is likelier than usual.", "The gap in r²SCAN+rVV10 is typically 20 to 30% too narrow, by our tests."], "caution": "The crystal's structure or ground state is in some doubt; see the notes after the results.", "structure": {"cell": {"a": 6.778, "b": 7.062, "c": 10.08, "beta": 111.02}, "sites": [["Fr", "2e", 0.1509, 0.25, 0.4122], ["Ba", "2e", 0.2833, 0.25, 0.973], ["Nb", "2e", 0.6707, 0.25, 0.7976], ["S", "2e", 0.8559, 0.25, 0.0374], ["S", "2e", 0.8962, 0.25, 0.6777], ["S", "4f", 0.5441, 0.0068, 0.2495]], "relaxed_in": "r²SCAN+rVV10", "starting_structure": "a guess, made by putting other elements into another crystal's structure, with its cell estimated from like compounds, by learned potentials and a fit to DFT's volumes"}, "values": {"sites": {"Fr": {"Vzz_1e21_V_per_m2": 9.5, "asymmetry": 0.04}, "Ba": {"Vzz_1e21_V_per_m2": -7.91, "asymmetry": 0.75, "isotope": "137Ba", "quadrupole_coupling_size_MHz": 45.1, "highest_NQR_line_MHz": 24.6}, "Nb": {"Vzz_1e21_V_per_m2": -4.35, "asymmetry": 0.47, "Vzz_axis": "at 18° to its shortest bond (to S)", "isotope": "93Nb", "quadrupole_coupling_size_MHz": 33.7, "highest_NQR_line_MHz": 5.51}, "S1": {"Vzz_1e21_V_per_m2": -1.03, "asymmetry": 0.32, "isotope": "33S", "quadrupole_coupling_size_MHz": 1.73, "highest_NQR_line_MHz": 0.877}, "S2": {"Vzz_1e21_V_per_m2": 1.73, "asymmetry": 0.07, "isotope": "33S", "quadrupole_coupling_size_MHz": 2.9, "highest_NQR_line_MHz": 1.45}, "S3": {"Vzz_1e21_V_per_m2": -1.36, "asymmetry": 0.45, "isotope": "33S", "quadrupole_coupling_size_MHz": 2.28, "highest_NQR_line_MHz": 1.18}}}, "ground_state": {"method": "r²SCAN+rVV10", "program": "dft", "energy_above_hull_meV_per_atom": 0, "magnetic_order": "none"}, "notes_on_the_results": {"notes": ["By Löwdin's projections, Nb's d orbitals hold 3.88 electrons, and dxy + dx²−y² − (dxz + dyz)/2 − dz² is −0.09, with z along the axis of Vzz. These counts move charge from anions to cations, so they compare only between sites with like neighbours, and to about 0.03 electron. A positive imbalance makes Vzz more positive, but uneven p orbitals, which aren't counted, often outweigh it.", "The remaining notes are on the crystal's structure and ground state.", "The crystal's relaxation moved far from the starting structure."]}, "run_times": {"this_property": ["r²SCAN+rVV10 single point with electric field gradients (14 atoms, 90 k-points): 9 s on 16 vCPUs (AMD EPYC).", "r²SCAN+rVV10 single point (14 atoms, 90 k-points): 15 s on 16 vCPUs (AMD EPYC).", "Together these used 6.4 vCPU-minutes."]}}